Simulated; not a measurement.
{"formula": "NaNdTiO4", "space_group": "P4/nmm", "property": "doping limits", "method": {"name": "r²SCAN supercells of the charged native defects, at one k-point, corrected for their size, and set against HSE06's band edges", "program": "VASP 6.6.1, with our DFT code for the band edges and the permittivity, and pydefect 0.10.1 for the correction", "known_error": "Where two crystals' limits differed by 0.75 eV or more, the one with the lower value had reached the higher measured carrier density in 26 of 26 p-type pairs, mostly against three oxides, and 36 of 47 n-type ones, and in wide gaps the limits can be too hopeful by 0.7 eV or more."}, "notes": ["The limits are from vacancies of Na, Nd, Ti and O; interstitial Na, Nd, Ti and O; the antisites O on Na, O on Nd, O on Ti, Na on O, Nd on O, Nd on Na, Ti on O, Ti on Na, Ti on Nd, Na on Nd, Na on Ti and Nd on Ti. Net charges are in brackets, with any spin. With its electrons paired, each is taken at its usual charges, or, if it has none, at growing charges of both signs, up to one that is too great for it, and beyond 4 only as far as its ions' full charges lead. Unpaired electrons are tried where one of those states has a level for them. A listed state needn't be the defect's stable one anywhere in the gap, and at a high charge may include carriers that the host traps beside it. The supercell has 112 atoms, and its images lie 10.5 Å apart. There, at one mean-value k-point, away from Γ, VASP relaxed 122 defect structures with PBEsol, and then, with r²SCAN, each defect's best at each charge that it held. A relaxation stops, often at its first step in the second functional, once it is predicted to gain under 4 meV more in the first or 8 meV in the second, and that gain is counted. One that runs out of steps may have up to 50 meV left. The size correction (after Kumagai and Oba) uses a static permittivity of 11 to 29 by axis.", "A limit is the Fermi level at which the first of these native defects costs nothing, and says nothing of whether a dopant dissolves or is shallow.", "The remaining notes are on the crystal's structure and ground state.", "Nd is calculated as trivalent, with its 4f electrons held in the core, so their moment and levels are left out. Its PAW file is pslibrary's, regenerated with an added f projector that was set by agreement with VASP.", "The gap in r²SCAN is usually too narrow, but the 4f levels that are left out, above all Pr's and Tb's, can really lie inside a wide gap, and make the real one narrower still."], "caution": "Some of these results are doubtful; see the notes after them.", "values": {"host_band_gap_eV": 4.28, "p_type_limit_above_valence_band_eV": 1.61, "n_type_limit_below_conduction_band_eV": null, "growth_for_these_limits": "the best for each doping"}, "structure": {"origin_choice": 2, "cell": {"a": 3.722, "c": 13.024}, "sites": [["Na", "2c", 0.25, 0.25, 0.0825], ["Nd", "2c", 0.25, 0.25, 0.3912], ["Ti", "2c", 0.25, 0.25, 0.773], ["O", "2c", 0.25, 0.25, 0.5704], ["O", "2c", 0.25, 0.25, 0.9071], ["O", "4f", 0.75, 0.25, 0.2645]], "relaxed_in": "r²SCAN", "starting_structure": "a calculated one from the Materials Project"}, "ground_state": {"method": "r²SCAN", "program": "our DFT code", "energy_above_hull_meV_per_atom": 0, "magnetic_order_without_4f_moments": "none"}, "notes_on_the_results": {"notes": ["The perfect crystal gains by a distortion that a defect or a carrier set off in another calculation, so it is probably unstable at 0 K, and these numbers are for the undistorted form.", "Aligned by the mean electrostatic potential, HSE06's valence-band top lies 0.73 eV below r²SCAN's, and its conduction-band bottom 0.53 eV above r²SCAN's, whose gap is 3.03 eV with the supercell's settings. The 4f electrons of Nd are held in the core, so any band edge, level or trapping that they would bring is left out. HSE06 can make a gap this wide too narrow, and both limits too hopeful. In our tests the limits were up to 0.7 eV too hopeful in main-group oxides and nitrides, and the gaps fell shortest in salts, while those of titanates and a tantalate were about right. The chemical potentials are bounded by the crystal's competing phases, calculated in our DFT code with r²SCAN at 0 K, and by O₂ at 1000 K and 1 bar, with free energies from CODATA and the NIST-JANAF tables. Any lower form of its own formula is ignored.", "p-type limit: 1.61 eV, counted from the valence-band top into the gap. With the Fermi level there, Nd on Na (2+) costs nothing. This is in the growth that favours p-type doping most, with chemical potentials, counted from the elements at 0 K, of −1.96 eV for Na, −7.39 eV for Nd, −8.76 eV for Ti and −1.10 eV for O, in equilibrium with O₂ gas at 1000 K and 1 bar, solid Na₂TiO₃ from Alexandria and solid Nd₂O₃ from the Materials Project. The limit depends on how stable solid Na₂TiO₃ really is, for which only a predicted structure was used.", "In that growth, with the Fermi level at the valence-band top, the formation energies, in the order in which the donors would pin it, are −3.23 eV for Nd on Na (2+), −1.33 eV for interstitial Na (+), −1.97 eV for the O vacancy (2+), −2.94 eV for Na on O (3+), −2.78 eV for interstitial Nd (3+), −3.28 eV for interstitial Ti (4+), −4.74 eV for Ti on O (6+), −2.23 eV for Ti on Na (3+), −3.58 eV for Nd on O (5+), −1.99 eV for Ti on O (5+, spin 1/2), −0.80 eV for Nd on O (4+, spin 1/2), −0.04 eV for interstitial Ti (3+, spin 1/2), −0.02 eV for Ti on Nd (2+, spin 1/2), 0.09 eV for Na on O (2+, spin 1/2), 1.00 eV for Ti on O (4+), 0.79 eV for Ti on Na (2+, spin 1/2), 0.71 eV for Ti on Nd (+), 2.43 eV for Nd on O (3+), 1.00 eV for Nd on Na (+, spin 1/2), 4.36 eV for Ti on O (3+, spin 1/2), 3.44 eV for Na on O (+), 7.75 eV for Ti on O (2+) and 6.65 eV for O on Ti (+, spin 1/2). Nd on Na (2+) has 5 O at 2.32 to 2.47 Å, where Na had 5 O at 2.28 to 2.64 Å.", "n-type limit: not settled, since a calculation gave no energy for interstitial O (2−), which might pin first. The structures that did settle put it at −0.46 eV or more, counted from the conduction-band bottom into the gap. Only with the Fermi level at that value would Na on Nd (2−) cost nothing. This is with chemical potentials, counted from the elements at 0 K, of 0.00 eV for Na, −1.32 eV for Nd, −0.46 eV for Ti and −5.18 eV for O, in equilibrium with elemental Na, solid Nd₂TiO₅ from the Materials Project and solid NdTiO₃ from the Materials Project.", "In that growth, with the Fermi level at the conduction-band bottom, the formation energies, in the order in which the acceptors would pin it, are 0.92 eV for Na on Nd (2−), 0.78 eV for the Na vacancy (−), 2.62 eV for the Nd vacancy (3−), 2.99 eV for Na on Ti (3−), 3.12 eV for O on Na (3−), 5.36 eV for O on Nd (5−), 4.97 eV for the Ti vacancy (4−), 7.24 eV for O on Nd (4−, spin 1/2), 6.00 eV for the Ti vacancy (3−, spin 1/2), 4.86 eV for Na on Ti (2−, spin 1/2), 5.12 eV for O on Na (2−, spin 1/2), 10.75 eV for O on Ti (4−), 8.17 eV for O on Nd (3−), 2.75 eV for Nd on Ti (−), 5.62 eV for the Nd vacancy (2−, spin 1/2), 10.62 eV for O on Ti (3−, spin 1/2), 4.06 eV for Na on Nd (−, spin 1/2), 10.69 eV for O on Nd (2−, spin 1/2), 13.14 eV for O on Ti (2−, spin 1), 7.62 eV for O on Na (−), 13.54 eV for O on Nd (−, spin 1) and 15.91 eV for O on Ti (−, spin 1/2). Where a defect costs more at a greater charge, by these energies it never takes that charge with the Fermi level in the gap. Na on Nd (2−) has 9 O at 2.48 to 2.87 Å, where Nd had 9 O at 2.33 to 2.68 Å.", "O on Na (+), O on Nd (+) and O on Ti (2+) are left out, since each doesn't hold that charge here, and takes electrons from the valence band or from distant atoms. The O vacancy (+), Nd on O (+), O on Ti (6−), O on Ti (5−), Na on O (−), Nd on O (−), Ti on O (2−) and Ti on O (−) are left out, since each doesn't hold that charge here, and gives electrons to the conduction band or to distant atoms. Whether a defect holds a charge was tested only in PBEsol or r²SCAN, so a state that is left out might be held with the Fermi level between r²SCAN's band edge and HSE06's. One of the runs for O on Ti (4−) gave no usable energy, so a cheaper form may have been missed. A hole or an electron in a wide orbital that is made of a band's own states is taken to move with that band's edge from r²SCAN to HSE06. The formation energies above include that change, which is 0.73 eV for O on Ti (+, spin 1/2) and 0.53 eV for Nd on Na (+, spin 1/2)."]}, "run_times": {"this_property": ["Our DFT code, r²SCAN single point (14 atoms, 50 k-points): 7 s on 4 vCPUs (AMD EPYC).", "Our DFT code, HSE06 single point with band energies (14 atoms, 36 k-points, bands at 1 k-point): 48 s on 16 vCPUs (AMD EPYC).", "Our DFT code, r²SCAN single point with band energies (14 atoms, 128 k-points, bands at 4 k-points): 8 s on 4 vCPUs (AMD EPYC).", "Our DFT code, r²SCAN DFPT Γ-point phonons, permittivity and Born charges with their ground state (14 atoms, 50 k-points, 144-point k-mesh for the field's response in a reduced basis, 288-point k-mesh for the sum of the electric susceptibility): 3.0 min on 16 vCPUs (AMD EPYC).", "pydefect, finite-size charge corrections, 168 runs: 2 to 4 s each on 4 vCPUs, summing to 7.9 min.", "Its runs, timed or not, include those on the perfect crystal, and any on an element, but not those behind its hull of competing phases."]}}